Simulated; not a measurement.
{"formula": "Sr2In3Sn3", "space_group": "Pmmm", "property": "relaxed structure and formation energy", "method": {"name": "r²SCAN", "program": "dft", "known_error": "On alloys and other crystals with few anions or none in our tests, it missed measured formation enthalpies by 0.05 eV per atom and volumes by 1.5% on average. Its competing phases and elements may have used any of our builds. Put on one zero, their energies agreed within 0.13 meV per atom in nine of ten, but about one magnetic run in fifty ended in another state."}, "notes": ["A learned potential took the relaxation's first steps, and DFT finished it. No distortion of lower symmetry was looked for, except any that an order of spins or orbitals brings, so the crystal may be unstable against one.", "The values with spin–orbit coupling rest on a further run, with no atom moved. All the others leave it out.", "The hull is built from a list of measured and predicted phases of these elements, in the same method. Most of those were relaxed by a learned potential and then loosely by DFT, which in a few left the potential's cell as it was.", "The states at the Fermi level are averaged over about 0.1 eV.", "A label such as In1 counts that element's sites, in the structure's order.", "The formation energy is relative to fcc Sr (ferromagnetic in r²SCAN, unlike the real metal; the moments lower that metal by about 8 meV per Sr atom), tetragonal In and grey Sn.", "Our list of phases has no other structure of this formula, so none was compared.", "r²SCAN puts grey tin, the reference for Sn, about 0.1 eV per atom too far below white tin, the metal (against the real difference in Mehl et al., arXiv:2010.07168). So a metal's formation energy can be about 0.1 eV too high for each Sn atom, as our fit to measured intermetallics also finds, with a wide scatter. That changes its energy above the hull only where elemental Sn is a competing phase."], "structure": {"cell": {"a": 4.815, "b": 4.944, "c": 9.506}, "sites": [["Sr", "2q", 0, 0, 0.2516], ["In", "1e", 0, 0.5, 0], ["In", "2t", 0.5, 0.5, 0.2473], ["Sn", "1b", 0.5, 0, 0], ["Sn", "1d", 0.5, 0, 0.5], ["Sn", "1g", 0, 0.5, 0.5]], "relaxed_in": "r²SCAN", "before_relaxation": {"source": "a calculated one, made by putting other elements into a structure from the Materials Project or the Crystallography Open Database and relaxing it with the learned potential PET-OMat", "space_group": "Pmmm", "cell": {"a": 4.848, "b": 4.943, "c": 9.632}, "sites": [["Sr", "2q", 0, 0, 0.2521], ["In", "1e", 0, 0.5, 0], ["In", "2t", 0.5, 0.5, 0.246], ["Sn", "1b", 0.5, 0, 0], ["Sn", "1d", 0.5, 0, 0.5], ["Sn", "1g", 0, 0.5, 0.5]]}}, "values": {"formation_energy_eV_per_atom": -0.388, "energy_above_hull_meV_per_atom": 92, "cohesive_energy_eV_per_atom": 2.96, "band_gap_eV": 0.0, "states_at_fermi_level_per_eV_per_atom": 0.45, "unenhanced_sommerfeld_coefficient_mJ_per_K2_per_mol_of_atoms": 1.07, "density_g_per_cm3": 6.43, "volume_Å3_per_atom": 28.29, "magnetic_order": "none", "formation_energy_with_spin_orbit_eV_per_atom": -0.39, "band_gap_with_spin_orbit_eV": 0.0, "states_at_fermi_level_with_spin_orbit_per_eV_per_atom": 0.44, "dimensions_of_bonding": 3, "is_polar": false, "nearest_neighbours_Å": {"In–In": 3.36, "Sr–Sn": 3.37, "In–Sn": 3.4}, "neighbours": {"Sr": "6 Sn (2 at 3.37, 2 at 3.39 and 2 at 3.42 Å) and 6 In (2 at 3.44 and 4 at 3.45 Å) [cuboctahedron]", "In1": "4 In at 3.36 Å, 4 Sr at 3.44 Å and 4 Sn at 3.45 Å [cuboctahedron]", "In2": "2 In at 3.36 Å, 6 Sn (2 at 3.40, 2 at 3.41 and 2 at 3.45 Å) and 4 Sr at 3.45 Å [cuboctahedron]", "Sn1": "4 Sr at 3.39 Å and 8 In (4 at 3.41 and 4 at 3.45 Å) [cuboctahedron]", "Sn2": "4 Sr at 3.37 Å, 4 In at 3.45 Å and 4 Sn at 3.45 Å [cuboctahedron]", "Sn3": "4 In at 3.40 Å, 4 Sr at 3.42 Å and 4 Sn at 3.45 Å [cuboctahedron]"}, "lowest_mixture_of_other_formulas": [{"formula": "SrInSn", "space_group": "P6_3/mmc", "share_of_atoms": 0.625, "formation_energy_eV_per_atom": -0.633, "structure_is_by_analogy": true}, {"formula": "SrIn4", "space_group": "I4/mmm", "share_of_atoms": 0.208, "formation_energy_eV_per_atom": -0.407, "structure_is_from": "the Materials Project"}, {"formula": "Sn", "share_of_atoms": 0.167}], "energy_above_that_mixture_meV_per_atom": 92}, "notes_on_the_results": {"notes": ["The relaxed crystal is itself among the listed phases, one from Alexandria.", "No moments survive from a start with parallel spins."]}, "run_times": {"relaxation_and_ground_state": ["The learned potential PET-MAD, first guess at the structure, which DFT may not use (8 atoms): 15 s on 4 vCPUs (AMD EPYC).", "r²SCAN single point, 4 runs (8 atoms): from 9 s (144 k-points, light settings) to 21 s (392 k-points) on 4 vCPUs (AMD EPYC), summing to 59 s.", "r²SCAN relaxation, 2 runs (8 atoms, 5 steps): 11 s (392 k-points) and 18 s (180 k-points) on 16 vCPUs.", "r²SCAN single point with band energies (8 atoms, 196 k-points, bands at 195 k-points): 10 s on 16 vCPUs (AMD EPYC).", "r²SCAN single point with density of states (8 atoms, 72 k-points, 576-point k-mesh for the density of states): 22 s on 4 vCPUs (AMD EPYC).", "r²SCAN+SOC single point with density of states (8 atoms, 72 k-points, 576-point k-mesh for the density of states): 23 s on 16 vCPUs (AMD EPYC).", "Together these used 23 vCPU-minutes."]}}